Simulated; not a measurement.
{"formula": "CsPa(PO4)2", "space_group": "P-3", "property": "refractive index and optical absorption", "method": {"name": "r²SCAN by independent particles, moved to HSE06's gap, without excitons, local fields, phonons or spin–orbit coupling", "program": "dft", "known_error": "In our tests on 54 crystals with direct gaps over 1.2 eV, it missed the refractive index measured below the gap by 3% on average, while Abbe numbers were about a quarter too high, and absorption near the edge was often only half the measured."}, "notes": ["If p, d or f levels of Pa form a band edge, spin–orbit coupling mixes them, which can brighten a weak or forbidden transition, though not one that parity forbids. r²SCAN misplaces the f levels of Pa, so the transitions from or to them are unreliable.", "The onsets share the error of HSE06's gap. In our three tests on gaps that end in an empty f level, HSE06 without spin–orbit coupling lay 0 to 1.1 eV above the measured optical gap.", "The remaining notes are on the crystal's structure and ground state.", "Few compounds of Pa have been made, so a missing competing phase is likelier than usual.", "Where empty 5f levels set the gap, that in r²SCAN can be far narrower than a hybrid functional's, and we haven't tested it against measurement.", "With spin–orbit coupling a gap in r²SCAN is usually too narrow, so it needn't be nearer the real one than the gap without."], "caution": "Some of these results are doubtful; see the notes after them.", "values": {"refractive_index_at_long_wavelengths": 1.64, "electronic_permittivity": 2.67, "refractive_index_at_589_nm": 1.66, "refractive_index_at_589_nm_by_polarisation": {"across c": 1.65, "along c": 1.67}, "birefringence_at_long_wavelengths": 0.018, "birefringence_at_589_nm": 0.018, "abbe_number": 38, "onset_of_direct_absorption_at_1_per_μm_eV": 4.99, "onset_above_band_gap_eV": 0.47, "onset_of_direct_absorption_at_10_per_μm_eV": 5.05, "direct_absorption_at_589_nm_per_μm": 0, "efficiency_of_an_ideal_solar_cell_0.5_μm_thick_by_direct_absorption_percent": 0.0}, "structure": {"cell": {"a": 5.348, "c": 9.012}, "sites": [["Cs", "1a", 0, 0, 0], ["Pa", "1b", 0, 0, 0.5], ["P", "2d", "1/3", "2/3", 0.2893], ["O", "2d", "1/3", "2/3", 0.1253], ["O", "6g", 0.1115, 0.3677, 0.3579]], "relaxed_in": "r²SCAN", "starting_structure": "a calculated one from the Alexandria database"}, "ground_state": {"method": "r²SCAN", "program": "dft", "energy_above_hull_meV_per_atom": 0, "magnetic_order": "none"}, "notes_on_the_results": {"notes": ["Every transition is moved up by 1.57 eV, which makes the least direct gap 4.52 eV, as in HSE06. That is also its band gap.", "The transition across r²SCAN's least direct gap, at Γ, is forbidden or nearly so: its Kane energy 2|p|²/m is under 0.01 eV. The first transition at that point whose mean Kane energy is 1 eV or more lies 2.30 eV higher.", "Direct absorption that is under 1 per μm, but can still matter in a thick piece, begins at the least direct gap of 4.52 eV.", "Up to 12 eV, the mean ε₂, smoothed by 0.1 eV, has 7 peaks, of which the lowest in energy and the most prominent are 1.7 at 5.2 eV, 2.2 at 6.0 eV, 1.4 at 6.8 eV and 2.6 at 11.3 eV.", "Spin–orbit coupling, which is left out, narrows the least direct gap by 0.17 eV, and may move the onsets by as much."]}, "run_times": {"this_property": ["HSE06 single point with band energies (12 atoms, 48 k-points, bands at 2 k-points): 50 s on 16 vCPUs (Intel Xeon).", "r²SCAN single point with independent-particle optics (12 atoms, 75 k-points, 97 bands, k·p interpolation between the k-points): 50 s on 4 vCPUs (Intel Xeon).", "r²SCAN single point with independent-particle optics (12 atoms, 75 k-points, 1 k-point for the optics, 34 empty bands): 26 s on 4 vCPUs (Intel Xeon).", "Together these used 18 vCPU-minutes."]}}